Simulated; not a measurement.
{"step": "BH3* + Cl* → BH2* + HCl*", "face": "Ir(111)", "about": "Part of a network of reactions for the thermal atomic layer deposition of Ir on itself. The slab was cut from the crystal at rev-vdW-DF2's lattice (a = 3.859 Å), and is 11.1 Å thick, with its lowest 67% of atoms held. In rev-vdW-DF2's tests of this slab with Cl, CO and an adatom, a finer k-mesh than the energies' moved an energy of adsorption by up to 0.02 eV (1.0%), a wider cell (where the site was the same) by 0.05 eV (2.3%), and more held layers by 0.06 eV (2.9%), where the percentages are of those energies' mean size.", "method": "Plane-wave PAW DFT in our DFT code. rev-vdW-DF2 made the structures and vibrations, from starts that learned potentials proposed, and r²SCAN+rVV10, optB88-vdW and RPBE are single points on those structures. optB88-vdW is close kin to rev-vdW-DF2, so their agreement shows little, and RPBE has no dispersion, so it binds large fragments too weakly. A star marks what is adsorbed. Each fragment is alone in its cell on a clean face, where a film that grows is crowded and rough. Energies are electronic, with no zero-point energy unless they say so. The slab is Ir96, with its lowest 64 atoms held, in a cell of 1.03 nm² by 27.5 Å, with a dipole correction. Its k-mesh is 2×2 shifted for structures and 3×3 shifted for energies, which are extrapolated from a Gaussian smearing of 0.2 eV. Each energy had a search for lower electronic states. rev-vdW-DF2's also tested for a magnet, and the other methods have spin only where it found one. Wavenumbers are with the slab held still, so by the reduced mass the stretch of a bond to one of its atoms is too low, by up to about half where that atom is much the lighter. Reactants and products are each at their lowest found, and apart, from runs that aren't among those timed here. Atoms count as bonded within 1.22 times the sum of their covalent radii plus 0.1 Å, and hollows of different stacking aren't told apart.", "search": "The learned potential PET-MAD began 18 scans and 40 guesses with the bonds half made, and refined the lowest, which it also tried at 24 other places. Another learned potential climbed from 32 copies of the lowest tops. DFT tried 3 of the lowest paths, and a lower one may exist. Moves between sites and conformers are taken to be faster than the step. One calculator jumped between all these structures, which is the likely cause of any warning on its trajectory's energy.", "known_errors": ["Against 15 barriers of small molecules on Ru, Rh, Ir and NiAl, derived from measurements (three are those of functionals that match molecular beams, one of them RPBE), the mean absolute error was 0.41 eV (46% of the mean size) in rev-vdW-DF2, 0.50 (55%) in r²SCAN+rVV10, 0.35 (39%) in optB88-vdW and 0.16 (18%) in RPBE. On average rev-vdW-DF2 put the 7 from the gas 0.56 eV (77%) too low, the 5 splittings on the surface 0.29 eV (31%) too low and the 3 recombinations 0.28 eV (22%) too high. In rev-vdW-DF2, 29 differences between them of over 0.2 eV (0.87 on average) were 58% off, and 86% had the right sign. So rev-vdW-DF2 missed our pass mark (0.2 eV and 25%, with differences under 50% off and 85% right in sign). RPBE met it. Trends between faces are barely tested. No measured case had a halogen, a precursor or a large ligand, or was on Mo or a silicide.", "A random 162 steps were searched again on PET-MAD alone, about three times as hard and from another seed. In rev-vdW-DF2 its top was over 0.1 eV lower (about 14% of a typical barrier) in 24, and that much higher in 11. Only 10 of the lower ones were converged saddles that lead to the products, and those were at most 0.5 eV lower.", "As a test of the program alone, VASP made r²SCAN+rVV10 single points on the same structures for 1099 steps of smaller fragments without spin. Its barriers differed from our DFT code's by a mean 0.004 eV (0.6% of their mean size), and by at most 0.03."], "outcome": "On the lowest proposed path DFT couldn't converge this step's saddle, so the barrier is only an estimate, which may be too high or too low. The top is no stationary point: DFT relaxed it with its reacting coordinates held where PET-MAD's path was highest, and with springs on any other bond within the adsorbate that was about to part. ", "reaction_energy_eV": {"rev-vdW-DF2": 1.18, "r²SCAN+rVV10": 1.33, "optB88-vdW": 1.11, "RPBE": 0.98, "range": "0.35 eV, 30% of their mean size (0.22 eV without RPBE)", "signs": "agree"}, "in_rev-vdW-DF2": {"apart": {"BH3*": "B to 3 Ir; H to 1 Ir (×3)", "Cl*": "Cl to 3 Ir", "BH2*": "B to 3 Ir; H to 1 Ir (×2)", "HCl*": "Cl to 1 Ir"}, "at_the_top": {"bonds_to_the_slab_Å": {"B1–Ir(s)": [2.04, 2.1, 2.1], "H3–Ir(s)": [1.79], "H4–Ir(s)": [1.81], "Cl5–Ir(s)": [2.79]}, "own_bonds_Å": {"B1–H3": 1.37, "B1–H4": 1.35, "H2–Cl5": 1.35}, "bader_charge_e": 0.14, "bader_charges_e": {"B1": 0.73, "H2": 0.3, "H3": -0.29, "H4": -0.31, "Cl5": -0.29}, "work_function_eV": {"clean": 5.75, "with_it": 5.38}, "d_band_centre_of_the_bonded_atoms_when_clean_eV": -2.13, "largest_move_of_a_slab_atom_Å": 0.12, "wavenumbers_cm-1": "29i 58 64 385 397 427 438 526 539 601 657 1007 1714 1751 2017"}}, "notes": ["In rev-vdW-DF2, optB88-vdW, RPBE the top lies below the reactants or the products, so the barrier is only the rise to the higher of those."], "run_times": ["a search for a fragment's poses with the learned potential PET-MAD (100 atoms): 188 s on 16 vCPUs (AMD EPYC).", "a search for a step's saddles with the learned potential PET-MAD (101 atoms): 1,622 s on 16 vCPUs (AMD EPYC).", "rev-vdW-DF2 search for a saddle and its ends in our DFT code, with the learned potential PET-MAD choosing the steps, 2 runs (101 atoms): 1,365 to 1,649 s each on 16 vCPUs (AMD EPYC, Intel Xeon).", "rev-vdW-DF2 relaxation of a slab in our DFT code (96 atoms): 58 s on 16 vCPUs (AMD EPYC).", "rev-vdW-DF2 single point on a slab in our DFT code, with a search for lower electronic states, 3 runs (96 to 101 atoms): 30 to 549 s each on 16 vCPUs (AMD EPYC).", "r²SCAN+rVV10 single point on a slab in our DFT code, with a search for lower electronic states, 2 runs (96 to 101 atoms): 206 to 371 s each on 16 vCPUs (AMD EPYC).", "optB88-vdW single point on a slab in our DFT code, with a search for lower electronic states, 2 runs (96 to 101 atoms): 52 to 83 s each on 16 vCPUs (AMD EPYC).", "RPBE single point on a slab in our DFT code, with a search for lower electronic states, 2 runs (96 to 101 atoms): 39 to 69 s each on 16 vCPUs (AMD EPYC).", "searches for saddles and their ends with a learned potential, and not DFT (101 atoms): 33 s on one shared H100.", "rev-vdW-DF2 force constants of an adsorbate by finite differences in our DFT code (101 atoms): 745 s on 16 vCPUs (AMD EPYC)."]}